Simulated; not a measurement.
{"formula": "HoPt", "space_group": "Pnma", "property": "optical response and colour of a metal", "method": {"name": "r²SCAN", "program": "our DFT code", "known_error": "In our tests on 21 metals, its reflectance near 633 nm missed the measured one by 4 percentage points in the median, but by 19 to 28 in copper, TiN and AuAl₂, and in an earlier test by 38 in VN."}, "notes": ["The spectrum is that of independent particles, without local fields or spin–orbit coupling. The free electrons' damping isn't calculated, but taken as 0.1 eV. The transitions between bands are smeared by 0.1 eV, and their lifetimes, which would smooth peaks and dips, are left out.", "A reflectance is a flat surface's at normal incidence, and the colour is that of its mirror reflection in daylight. They and ε are means over polarisations. The film is free-standing and has that mean ε, and the sunlight is AM1.5G. The sphere is far smaller than the wavelength, and a value for a range is a mean over photon energy. The dip is the lowest clear local minimum from 390 to 750 nm, and its place is only rough.", "The 4f electrons of Ho are held in the core, so every transition from or to them is missing.", "The lowest plasmon is taken as the first energy at which ε₁ rises through zero with an ε₂ under 2, or under 5 if that zero is sharp. The strongest peak of energy loss can lie far higher. Over 8 eV ε₁ often grazes zero, so the plasmon can be many eV wide, and another zero could have counted. Its energy hasn't been tested against measurement.", "The remaining notes are on the crystal's structure and ground state.", "Ho is calculated as trivalent, with its 4f electrons held in the core, so their moment and levels are left out. Its PAW file is pslibrary's, regenerated with an added f projector that was set by agreement with VASP.", "The ground state's values with spin–orbit coupling are our DFT code's without it, plus the changes that VASP finds in r²SCAN, since our DFT code can't add it with our PAW files that hold 4f electrons in the core."], "caution": "The crystal's structure or ground state is in some doubt; see the notes after the results.", "structure": {"cell": {"a": 6.969, "b": 4.472, "c": 5.507}, "sites": [["Ho", "4c", 0.1829, 0.25, 0.1417], ["Pt", "4c", 0.0436, 0.25, 0.6562]], "relaxed_in": "r²SCAN", "starting_structure": "a calculated one from the Materials Project"}, "values": {"unscreened_plasma_energy_of_free_electrons_eV": 4.09, "least_unscreened_plasma_energy_over_polarisations_eV": 3.33, "polarisation_of_plasmon_and_onset": "along b", "lowest_plasmon_eV": 13.26, "interband_onset_eV": null, "reflectance_percent": {"450 nm": 48, "550 nm": 42, "633 nm": 45, "650 nm": 46}, "permittivity_at_633_nm": {"ε1": 1.2, "ε2": 13}, "dip_in_reflectance": {"wavelength_nm": 540, "reflectance_percent": 42}, "interband_ε2": {"0.5 eV": 39, "0.75 eV": 35, "1 eV": 36, "1.25 eV": 30, "1.5 eV": 20, "2 eV": 13, "3 eV": 15, "5 eV": 8.4}, "colour_CIELAB": {"L*": 72, "a*": 3, "b*": -4, "C*": 6}, "sunlight_absorbed_by_an_opaque_piece_percent": 44, "daylight_through_a_10_nm_film_percent": 33, "width_of_hyperbolic_range_eV": 0.0, "absorption_of_a_small_sphere_in_water_um2_per_um3": {"400 to 700 nm": 16, "700 to 1350 nm": 6.5}, "mean_interband_ε2_from_800_to_2500_nm": 32}, "ground_state": {"method": "r²SCAN", "program": "our DFT code", "energy_above_hull_meV_per_atom": 0, "magnetic_order_without_4f_moments": "none"}, "notes_on_the_results": {"notes": ["The free electrons' plasma energy is 4.09 eV (4.2 along a, 4.6 along b and 3.3 along c). The plasmon is given for light polarised along b, where the crystal conducts best. That polarisation's ε₁ first rises through zero at 2.04 eV, but with an ε₂ of 11 that is too damped to count as a plasmon. The lowest zero that is sharp, or has little loss, is the plasmon at 13.26 eV.", "Up to 8 eV, the mean ε₂ of the transitions between bands has a local peak of 16 at 2.8 eV. For light polarised along b, the ε₂ of the transitions between bands is already over 1 at 0.3 eV, the lowest energy that is looked at, so no onset is given. A clear window, in which it stays under 1 just above the plasmon, is looked for only where the plasmon lies under 5 eV.", "At 633 nm, by axis, ε is 2.3 + 16i along a, −0.45 + 11i along b and 1.8 + 11i along c. Depending on the polarisation, it reflects 48% along a, 45% along b and 42% along c, a contrast of 6 points.", "The absorption of a small sphere of it in water has no strong, clear peak between 0.5 and 5 eV, but rises to 58 μm² per μm³ by 5 eV. The sphere's plasmon needs ε₁ near −3.5 and a small ε₂.", "From 2.37 eV to 3.27 eV, ε₁ is negative for one polarisation and positive for another, and that is the widest of several such stretches. But to count as hyperbolic it has to be larger in size than ε₂ in both, and no such range is 0.05 eV wide. Within that stretch it comes nearest at 2.56 eV, where ε is −2.4 + 15i along a, 6.8 + 14i along b and 8.2 + 14i along c.", "The remaining notes are on the crystal's structure and ground state.", "Only estimates put some other structures of this formula higher, so one may still be lower. They rest partly on a stored DFT result in VASP's r²SCAN, shifted by a fit to the scale of our DFT code's r²SCAN, and partly on a structure that a learned potential relaxed, and DFT didn't."]}, "run_times": {"this_property": ["Our DFT code, r²SCAN single point with independent-particle optics (8 atoms, 360 k-points, 90 empty bands): 23 min on 4 vCPUs (AMD EPYC)."]}}